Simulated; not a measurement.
{"formula": "Sc3MgN", "space_group": "Pm", "property": "phonon-limited electrical resistivity", "method": {"name": "An attempt at harmonic phonons and their coupling to each spin's electrons by linear response in PBEsol, without spin–orbit coupling", "program": "dft", "known_error": "It leaves out magnons and disorder of the spins, and in our tests it gave 0.24 to 0.79 times the measured resistivities of seven magnets that are ordered at 300 K, and Fe's current a polarisation of 21%, against 77% measured in a film (arXiv:2412.20531)."}, "notes": ["It's in PBEsol since we don't run r²SCAN's linear response on magnets."], "caution": "The crystal's structure or ground state is in some doubt; see the notes after the results.", "structure": {"cell": {"a": 5.567, "b": 3.221, "c": 10.771, "beta": 100.17}, "sites": [["Sc", "1a", 0, 0, 0], ["Sc", "1a", 0.149, 0, 0.4948], ["Sc", "1a", 0.4136, 0, 0.2331], ["Sc", "1a", 0.5745, 0, 0.7363], ["Sc", "1b", 0.5076, 0.5, 0.0032], ["Sc", "1b", 0.9181, 0.5, 0.2316], ["Mg", "1b", 0.0824, 0.5, 0.7449], ["Mg", "1b", 0.6445, 0.5, 0.487], ["N", "1a", 0.7115, 0, 0.1169], ["N", "1b", 0.2067, 0.5, 0.1114]], "relaxed_in": "r²SCAN", "starting_structure": "a calculated one from the Alexandria database"}, "values": {"resistivity_300K_microohm_cm": null}, "ground_state": {"method": "r²SCAN", "program": "dft", "energy_above_hull_meV_per_atom": 61, "magnetic_order": "ferrimagnetic", "kind_of_order_is_decided_in_this_method": false}, "notes_on_the_results": {"notes": ["No value is given. PBEsol loses its moments, so the response would be of another state than the ground state's. Either state may be the real one.", "The remaining notes are on the crystal's structure and ground state.", "The crystal lies 61 meV per atom above another structure of this formula, one from Alexandria in space group Pm-3m.", "The magnetic order is undecided, since the lowest states are too close to rank with confidence. DFT often gives a metal weak moments that the real one lacks, so this one's may not be real."]}, "run_times": {"this_property": ["PBEsol single point (20 atoms, 24 k-points, spin-polarised): 29 s on 4 vCPUs (Intel Xeon).", "PBEsol single point, 2 runs (20 atoms, 270 k-points): 28 s and 46 s (spin-polarised) on 16 vCPUs.", "PBEsol relaxation (20 atoms, 108 k-points, 5 steps): 48 s on 16 vCPUs (Intel Xeon).", "Together these used 34 vCPU-minutes."]}}